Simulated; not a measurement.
{"formula": "TlInSe2", "space_group": "I4/mcm", "property": "the thermal expansion, the Grüneisen parameter, and the volume and bulk modulus when warm", "method": {"name": "quasi-harmonic phonons, starting from the crystal as relaxed in r²SCAN+rVV10", "program": "The DFT code; the learned potential PET-OMAD; the learned potential PET-MAD; the learned potential PET-OMat", "settings": {"functional": "r2SCAN", "axes": false}, "run_in": "r²SCAN+rVV10", "by_quantity": ["bulk modulus: r²SCAN+rVV10, Reuss's bound at 300 K", "Grüneisen parameter: r²SCAN+rVV10, quasi-harmonic to first order, at 300 K", "heat capacity: r²SCAN+rVV10, quasi-harmonic to first order, at constant pressure, with the electrons' part, if any, at 300 K", "linear thermal expansion: r²SCAN+rVV10, quasi-harmonic to first order, at 300 K; a mean over directions"], "in_general": "Phonons at a few wavevectors are calculated with the crystal pulled and pushed, after relaxing it in the chosen functional. Grüneisen's relation gives the expansion, at the volume of 0 K. Further anharmonicity and magnetic disorder are left out. For 50 simple crystals at 300 K, PBEsol and r²SCAN were typically 5–10% off measurement, and one time in ten a quarter off (Adachi, 2009; Corruccini and Gniewek, 1961; others). The DFT code gives the forces and stresses. Our own scripts take the compliance and the phonons by finite differences, and sum over the modes. Learned potentials, on structures that they relaxed, usually guide the choice of wavevectors and swelling.", "caveats": ["Learned potentials only chose its wavevectors and screened its stability.", "Here the full approximation takes each frequency as a straight line in the strain. In our test on seven cubic crystals, a fifth to a third of its rise over the first-order value came from that simplification.", "This first-order formula was chosen here over the full quasi-harmonic one because it matched measured expansions better, and this crystal may have been among those compared."]}, "caution": "Some of these results are doubtful; see the notes after them.", "structure": {"cell": {"a": 8.06, "c": 6.859}, "sites": [["Tl", "4a", 0, 0, 0.25], ["In", "4b", 0, 0.5, 0.25], ["Se", "8h", 0.1736, 0.6736, 0]], "relaxed_in": "r²SCAN+rVV10", "starting_structure": "a measured one from the Crystallography Open Database"}, "values": {"mean_linear_thermal_expansion_at_300_K_by_r²SCAN+rVV10_in_10⁻⁶/K": 26.6, "mean_linear_thermal_expansion_from_300_to_1000_K_by_r²SCAN+rVV10_in_10⁻⁶/K": null, "mean_Grüneisen_parameter_at_300_K_by_r²SCAN+rVV10": 1.7, "thermal_pressure_coefficient_at_300_K_by_r²SCAN+rVV10_in_MPa/K": 2.45, "Reuss_bulk_modulus_at_300_K_by_r²SCAN+rVV10_in_GPa": "27.7 (and 31.2 at 0 K without vibrations)", "heat_capacity_at_constant_pressure_at_300_K_by_r²SCAN+rVV10_in_J/(K·mol_of_atoms)": 25.2, "volume_at_300_K_with_vibrations_by_r²SCAN+rVV10_in_Å³_per_atom": "28.54 (and 27.85 without them)", "mean_linear_thermal_expansion_at_300_K_in_the_full_quasi-harmonic_approximation_by_r²SCAN+rVV10_in_10⁻⁶/K": null, "share_of_the_positive_part_of_the_expansion_at_300_K_that_modes_with_a_negative_Grüneisen_parameter_cancel_by_r²SCAN+rVV10_in_%": 0}, "notes_on_the_results": {"notes": ["Thermal expansion, quasi-harmonic to first order, in the DFT code with r²SCAN+rVV10. The phonons are frozen waves at 3 special wavevectors, in supercells of up to 32 atoms, with the crystal pulled and pushed by up to 0.8%. As a check, a set that samples the zone more coarsely (2 special wavevectors, in supercells of up to 16 atoms) gives a mean coefficient of 26.3 × 10⁻⁶/K and a mean Grüneisen parameter of 1.68. Both sets were chosen by the learned potential PET-OMAD, which gives 32.4 × 10⁻⁶/K for the mean coefficient, on a structure that the potential relaxed and DFT didn't.", "At 300 K the mean linear coefficient is 26.6 × 10⁻⁶/K. The mean coefficient is 24.7 at 100 K, 26.2 at 200 K, 26.7 at 400 K and 26.8 at 500 K. By 700 K its mean length has changed by over 1.7%, beyond which this first-order theory isn't trusted. At face value, and if the crystal stays solid, it gives 26.8 at 700 K, 26.8 at 1000 K, 26.8 at 1300 K and an average of 26.8 from 300 to 1000 K, which isn't counted as a result. The modes and the stiffness are kept as at 0 K, so a real crystal's coefficient usually rises further when hot.", "At 300 K the coefficient is the mean Grüneisen parameter, 1.70, times the heat capacity, 1.44 J/(K cm³), over three times the bulk modulus, 30.7 GPa by Reuss's bound, all at the volume that zero-point motion gives at 0 K. The first two multiply to the thermal pressure coefficient, by which the pressure rises at fixed volume: 2.45 MPa/K. The full quasi-harmonic approximation, which lets the crystal soften as it swells, gives 37.2 × 10⁻⁶/K, which differs by over 15%, and so isn't counted as a result. In our test on alkali halides it was, in PBEsol, 30 to 60% above measurement, and in r²SCAN 10 to 25%, while the first-order value was within 10% in both. Here the full approximation takes each frequency as a straight line in the strain. In our test on seven cubic crystals, a fifth to a third of its rise over the first-order value came from that simplification.", "The lowest third of the modes, at 38 cm⁻¹ on average and with 63% of their kinetic energy on Tl, have a Grüneisen parameter of 3.34, and add 17.8 × 10⁻⁶/K to the mean coefficient. For the middle third (84 cm⁻¹, 65% on Se) those are 1.19 and 6.3, and for the highest (190 cm⁻¹, 67% on Se) 0.48 and 2.4. In the coarser set of wavevectors the parameters differ from these by up to 0.07, and the frequencies by up to 3%. Modes with a negative Grüneisen parameter cancel under 1% of what the rest adds. In the coarser set that share is 0%.", "Zero-point motion changes the static crystal's volume by +0.34%, and warming to 300 K by a further +2.13%, which makes 28.54 Å³ per atom. That takes the bulk modulus from the static crystal's 31.2 GPa to 27.7. The heat capacity at 300 K is 24.2 J/(K·mol of atoms) at constant volume, and 25.2 at constant pressure.", "The calculated modes' frequencies follow, in cm⁻¹ at the volume of 0 K, with each one's Grüneisen parameter under an even pressure in brackets. At q = (1/4, 1/4, 0), which stands for 25.0% of the zone: 13 (7.05), 20 (2.16), 27 (5.02), 29 (6.46), 31 (5.85), 35 (2.27), 47 (2.55), 54 (0.59), 59 (−0.08), 61 (1.17), 63 (0.03), 83 (2.71), 90 (1.73), 101 (1.20), 109 (1.31), 123 (0.08), 155 (0.41), 169 (0.64), 173 (0.72), 179 (0.45), 184 (0.39), 196 (0.44), 216 (0.41), 234 (0.48). At q = (1/4, 1/4, 1/2), which stands for 50.0% of the zone: 25 (4.18), 30 (2.97), 32 (4.38), 37 (3.53), 45 (0.90), 50 (1.70), 56 (2.05), 57 (2.02), 59 (1.28), 60 (1.27), 83 (0.50), 85 (2.08), 87 (0.60), 88 (2.06), 98 (0.97), 99 (0.94), 170 (0.50), 171 (0.67), 172 (0.37), 173 (0.51), 203 (0.44), 203 (0.43), 214 (0.43), 220 (0.40). At q = (3/4, 1/4, 0), which stands for 25.0% of the zone: 15 (8.38), 26 (6.64), 27 (6.80), 30 (2.24), 39 (1.53), 44 (3.02), 59 (2.84), 59 (0.10), 59 (2.65), 63 (0.14), 65 (1.12), 79 (2.55), 93 (1.41), 101 (1.22), 105 (1.29), 125 (0.10), 159 (0.49), 168 (0.63), 173 (0.69), 183 (0.50), 184 (0.41), 202 (0.41), 213 (0.41), 232 (0.44). Here q is in the reciprocal axes of the conventional cell.", "In DFT the crystal is stable at the wavevectors that were calculated, near the volume that zero-point motion gives it. It is stable throughout the zone in the learned potential PET-OMAD, on a structure that the potential relaxed and DFT didn't. But in the learned potentials PET-MAD and PET-OMat, which relax the structure in place of DFT, the crystal has imaginary modes of 11i and 10i cm⁻¹ at rest or under a slight strain. None of the distortions that DFT tried, frozen in with nothing relaxed, lowers its energy noticeably. If it has a very soft mode after all, DFT's wavevectors miss what that adds. Left out are defects, melting and other changes of phase, and any anharmonicity beyond the modes' shift with strain."], "on_the_method": {"caveats": ["In DFT the crystal is stable at the wavevectors that were calculated, near the volume that zero-point motion gives it. It is stable throughout the zone in the learned potential PET-OMAD, on a structure that the potential relaxed and DFT didn't. But in the learned potentials PET-MAD and PET-OMat, which relax the structure in place of DFT, the crystal has imaginary modes of 11i and 10i cm⁻¹ at rest or under a slight strain.", "The full quasi-harmonic approximation, which lets the crystal soften as it swells and here, as a simplification, takes each frequency as a straight line in the strain, gives 37.2 × 10⁻⁶/K, which differs by over 15%, and so isn't counted as a result. In our test on alkali halides it was, in PBEsol, 30 to 60% above measurement, and in r²SCAN 10 to 25%, while the first-order value was within 10% in both."]}}, "run_times": {"this_calculation": ["The learned potential PET-OMAD, relaxation, and quasi-harmonic phonons in supercells (8-atom unit cell): 74 s on 4 vCPUs (AMD EPYC).", "The learned potential PET-MAD, relaxation, and quasi-harmonic phonons in supercells (8-atom unit cell): 84 s on 4 vCPUs (AMD EPYC).", "The learned potential PET-OMat, relaxation, and quasi-harmonic phonons in supercells (8-atom unit cell): 73 s on 4 vCPUs (AMD EPYC).", "The learned potential PET-MAD, search for soft phonons and shears in small supercells, with nothing relaxed (8-atom unit cell, 9 irreducible q-points): 33 s on 4 vCPUs (AMD EPYC).", "The learned potential PET-OMat, search for soft phonons and shears in small supercells, with nothing relaxed (8-atom unit cell, 9 irreducible q-points): 28 s on 4 vCPUs (AMD EPYC).", "r²SCAN+rVV10 single point, 56 runs: from 8 s (16 atoms, 108 k-points) to 6.9 min (32 atoms, 60 k-points) on 16 vCPUs, summing to 2.2 h.", "r²SCAN+rVV10 single point, 12 runs (8 atoms): from 21 s (192 k-points) to 37 s (256 k-points) on 4 vCPUs (Intel Xeon), summing to 6.5 min.", "Together these used 36 vCPU-hours."]}}